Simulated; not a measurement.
{"reaction": "[Ga(NH2)]2 → 2 Ga(NH2)", "what": "Splitting the dimer of amidogallium, in the gas", "ligands": {"NH2": "amido"}, "about": "Each species is calculated as one uncharged molecule in vacuum, in its lowest form found, whatever its form in a real solid, liquid or vapour. Molecules are chosen to fill series, and some have never been made.", "series": ["Splitting the dimer of M(NH2), in the gas", "Splitting the dimer of GaZ, in the gas"], "method": {"program": "The DFT code, in Gaussian basis sets, with all electrons and scalar relativity (X2C).", "structures": "Shapes, conformers and spins were searched with the learned potential OrbMol-v2. The lowest few of each spin were then relaxed in PBE0-D3(BJ), which also gave the harmonic vibrations. That used x2c-TZVPPall on C and H, and the energies' basis on other atoms.", "energies": "Single points on those structures, each with a search for lower electronic states, in x2c-TZVPPall (quadruple zeta from K on) with added diffuse functions, and with no counterpoise correction. Open shells are unrestricted, and so is a singlet where that lowers it. Each species has the spin that is lowest in ωB97M-V, which is the main method. ωB97M(2) is a double hybrid.", "CCSD(T)": "On restricted Hartree–Fock orbitals, in x2c-TZVPPall, plus MP2's change on going to x2c-QZVPPall with added diffuse functions. Hf to Hg instead have cc-pwCVTZ-PP and cc-pwCVQZ-PP, with core potentials. The valence is correlated, with any shells just under it, and the rest is frozen. It isn't extrapolated to a complete basis.", "thermal_terms": "An ideal gas at 1 bar, of rigid rotors with PBE0-D3(BJ)'s unscaled harmonic vibrations. The entropy of modes under about 100 cm⁻¹ is damped by Grimme's formula. Only one conformer counts, so entropies and free energies of floppy molecules are rough. All the methods share these terms, and the spin–orbit shift.", "charges_and_bond_orders": "Intrinsic charges and spin populations come from the DFT code's own form of intrinsic atomic orbitals, and bond orders are Wiberg–Mayer indices in similar orbitals.", "spin_orbit_coupling": "Only degenerate radicals' first-order lowering is counted, from their PBE0 orbitals, or for a free atom from the DFT code's built-in PBE atom."}, "check_against_measurements": "This reaction counts as unchecked, as the check had too few cases like it. On 20 measured enthalpies of splitting dimers (halides of Li, Na, K, Al, Ga, In, Sn and Fe, and Al2Me6), ωB97M-V is off by a mean of 5 kJ/mol (3.1%), and passes the marks that were set beforehand.", "check_of_the_search": "Of 139 random reactions that were searched again, with 2.5 times the effort and other random starts, 0 of 263 species and 2 of 32 saddles came out over 4 kJ/mol lower. The largest fall in a barrier was 41 kJ/mol (13%). The reaction enthalpies moved by a mean of 0.1 kJ/mol (0.04%). That leaves out 1 whose repeat hadn't ended.", "products_less_reactants": {"enthalpy_at_298_K_kJ_per_mol": {"ωB97M-V": 78.2, "PBE0-D3(BJ)": 86.8, "r²SCAN-D4": 91.6, "ωB97M(2)": 81.1, "CCSD(T)": 82.6}, "agreement": "The 5 values agree on its sign. They span 13 kJ/mol, or 17% of ωB97M-V's.", "its_parts_kJ_per_mol": {"ωB97M-V electronic energy": 87.1, "spin–orbit shift": 0.0, "PBE0-D3(BJ) zero-point energy": -12.8, "heating to 298 K": 4.0}, "PBE0-D3(BJ)_entropy_at_298_K_J_per_mol_K": 164, "ωB97M-V_Gibbs_energy_at_1_bar_kJ_per_mol": {"298 K": 29, "500 K": -4, "700 K": -36}, "D3(BJ)_dispersion's_part_of_PBE0's_value_kJ_per_mol": 8.4}, "ceilings_on_the_rate": {"method": "A rough ceiling, as no path was searched: the equilibrium constant, times the rate at which the two products would rejoin if every collision of hard spheres 5 Å across did so, and at most kT/h. A barrier to rejoining, a change of spin or the need to line up makes the real rate lower, perhaps by powers of ten. It's the forward rate alone, in the high-pressure limit, so a small molecule at a reactor's pressure can be far slower, and a surface far faster. The rates aren't checked against measurements, and an error of 10 kJ/mol changes one 8-fold at 300 °C. The methods share their entropies, whose error can be tenfold too, and isn't in the spread.", "200 °C": {"log10_of_the_rate_per_s": {"ωB97M-V": 9.4, "PBE0-D3(BJ)": 8.5, "r²SCAN-D4": 7.9, "ωB97M(2)": 9.1, "CCSD(T)": 8.9}, "spread_across_methods_in_powers_of_ten": 1.5, "in_ωB97M-V": {"set_by": "the products' parting", "ΔH_kJ_per_mol": 77, "log10_of_the_prefactor_of_exp(−ΔH/RT)_per_s": 17.9}}, "300 °C": {"log10_of_the_rate_per_s": {"ωB97M-V": 10.9, "PBE0-D3(BJ)": 10.1, "r²SCAN-D4": 9.6, "ωB97M(2)": 10.6, "CCSD(T)": 10.5}, "spread_across_methods_in_powers_of_ten": 1.2, "in_ωB97M-V": {"set_by": "the products' parting", "ΔH_kJ_per_mol": 76, "log10_of_the_prefactor_of_exp(−ΔH/RT)_per_s": 17.8}}, "400 °C": {"log10_of_the_rate_per_s": {"ωB97M-V": 11.9, "PBE0-D3(BJ)": 11.2, "r²SCAN-D4": 10.8, "ωB97M(2)": 11.6, "CCSD(T)": 11.5}, "spread_across_methods_in_powers_of_ten": 1.0, "in_ωB97M-V": {"set_by": "the products' parting", "ΔH_kJ_per_mol": 75, "log10_of_the_prefactor_of_exp(−ΔH/RT)_per_s": 17.7}}}, "species": [{"species": "[Ga(NH2)]2", "name": "amidogallium dimer", "formula": "H4Ga2N2", "spin": "singlet", "starts_relaxed": {"by the learned potential": 48, "by DFT, until clearly higher": 4}, "in_PBE0-D3(BJ)": {"bonds_to_the_centre": [{"ligand": "NH2", "count": 2, "binds": "bridging", "distances_Å": {"Ga–N": [2.122, 2.124]}, "sum_of_those_bonds'_orders": 1.19, "ligand's_intrinsic_charge_e": -0.3}], "angles_degrees": {"N–Ga–N": [75]}, "distance_between_the_centres_Å": 3.154, "bond_order_between_the_centres": 0.11, "centre's_charge_e": {"intrinsic": 0.31, "Bader": 0.6}, "dipole_moment_D": 1.85, "highest_filled_level_eV": -5.18, "orbital_gap_eV": 3.8, "zero_point_energy_kJ_per_mol": 134.1, "entropy_at_298_K_J_per_mol_K": 339, "strongest_harmonic_infrared_bands_[cm⁻¹,km/mol]": [[328, 220], [408, 44], [761, 142], [1536, 36], [1566, 45]], "atoms_Å": "Ga 0.000 0.000 0.000; N -1.297 -1.597 0.530; H -2.006 -1.912 -0.123; H -1.809 -1.306 1.362; Ga 0.235 -2.924 1.159; N 0.996 -0.990 1.593; H 0.564 -0.682 2.463; H 1.992 -0.856 1.730"}}, {"species": "Ga(NH2)", "name": "amidogallium", "formula": "H2GaN", "spin": "singlet", "spins_tried": ["singlet", "triplet"], "starts_relaxed": {"by the learned potential": 22, "by DFT, until clearly higher": 6}, "in_PBE0-D3(BJ)": {"bonds_to_the_centre": [{"ligand": "NH2", "count": 1, "distances_Å": {"Ga–N": 1.865}, "bond_order": 1.1, "relaxed_force_constant_N_per_m": 282, "ligand's_intrinsic_charge_e": -0.38}], "centre's_charge_e": {"intrinsic": 0.38, "Bader": 0.61}, "dipole_moment_D": 0.69, "highest_filled_level_eV": -6.7, "orbital_gap_eV": 5.47, "zero_point_energy_kJ_per_mol": 60.6, "entropy_at_298_K_J_per_mol_K": 252, "strongest_harmonic_infrared_bands_[cm⁻¹,km/mol]": [[310, 201], [605, 130], [1534, 23], [3657, 12]], "atoms_Å": "Ga 0.000 0.000 0.000; N 1.589 -0.707 -0.673; H 2.479 -0.229 -0.694; H 1.695 -1.629 -1.073"}}], "notes_on_the_results": {"remarks": ["The dimer is bridged by 2 NH2."]}, "run_times": ["search over shapes, conformers and spins, with the learned potential OrbMol-v2, 2 runs (4 to 8 atoms): 12 to 51 s each on 4 vCPUs (AMD EPYC).", "PBE0-D3(BJ) relaxations and vibrations, in the DFT code, 2 runs (4 to 8 atoms): 87 to 277 s each on 4 vCPUs (AMD EPYC).", "single points in four functionals, with PBE0's charges and bond orders, in the DFT code, 2 runs (4 to 8 atoms): 33 to 88 s each on 4 vCPUs (AMD EPYC).", "CCSD(T) in a triple-zeta basis, and MP2 in a quadruple-zeta one, in the DFT code (8 atoms): 48 s on 8 vCPUs (AMD EPYC).", "CCSD(T) in a triple-zeta basis, and MP2 in a quadruple-zeta one, in the DFT code (4 atoms): 11 s on 4 vCPUs (AMD EPYC)."]}